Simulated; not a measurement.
{"formula": "TaReSi", "space_group": "Ima2", "property": "optical response and colour of a metal", "method": {"name": "r²SCAN", "program": "dft", "known_error": "In our tests on 21 metals, its reflectance near 633 nm missed the measured one by 4 percentage points in the median, but by 19 to 28 in copper, TiN and AuAl₂, and in an earlier test by 38 in VN."}, "notes": ["The spectrum is that of independent particles, without local fields or spin–orbit coupling. The free electrons' damping isn't calculated, but taken as 0.1 eV. The transitions between bands are smeared by 0.1 eV, and their lifetimes, which would smooth peaks and dips, are left out.", "A reflectance is a flat surface's at normal incidence, and the colour is that of its mirror reflection in daylight. They and ε are means over polarisations. The film is free-standing and has that mean ε, and the sunlight is AM1.5G. The sphere is far smaller than the wavelength, and a value for a range is a mean over photon energy.", "The lowest plasmon is taken as the first energy at which ε₁ rises through zero with an ε₂ under 2, or under 5 if that zero is sharp. The strongest peak of energy loss can lie far higher. Over 8 eV ε₁ often grazes zero, so the plasmon can be many eV wide, and another zero could have counted. Its energy hasn't been tested against measurement."], "values": {"unscreened_plasma_energy_of_free_electrons_eV": 1.79, "least_unscreened_plasma_energy_over_polarisations_eV": 1.51, "polarisation_of_plasmon_and_onset": "along b", "lowest_plasmon_eV": 23.46, "interband_onset_eV": null, "reflectance_percent": {"450 nm": 52, "550 nm": 56, "633 nm": 53, "650 nm": 53}, "permittivity_at_633_nm": {"ε1": 19, "ε2": 26}, "interband_ε2": {"0.5 eV": 49, "0.75 eV": 41, "1 eV": 28, "1.25 eV": 22, "1.5 eV": 22, "2 eV": 27, "3 eV": 22, "5 eV": 12}, "colour_CIELAB": {"L*": 79, "a*": -2, "b*": 2, "C*": 3}, "sunlight_absorbed_by_an_opaque_piece_percent": 46, "daylight_through_a_10_nm_film_percent": 14, "width_of_hyperbolic_range_eV": 0.0, "absorption_of_a_small_sphere_in_water_um2_per_um3": {"400 to 700 nm": 8.0, "700 to 1350 nm": 3.2}, "mean_interband_ε2_from_800_to_2500_nm": 32}, "structure": {"cell": {"a": 6.974, "b": 11.51, "c": 6.672}, "sites": [["Ta", "4b", 0.25, 0.0031, 0], ["Ta", "4b", 0.25, 0.2143, 0.3782], ["Ta", "4b", 0.25, 0.6957, 0.8836], ["Re", "4a", 0, 0, 0.3375], ["Re", "8c", 0.0334, 0.6269, 0.2151], ["Si", "4b", 0.25, 0.0259, 0.6011], ["Si", "8c", 0.0044, 0.6676, 0.5864]], "relaxed_in": "r²SCAN", "starting_structure": "a calculated one from the Materials Project"}, "ground_state": {"method": "r²SCAN", "program": "dft", "energy_above_hull_meV_per_atom": 0, "magnetic_order": "none"}, "notes_on_the_results": {"notes": ["The free electrons' plasma energy is 1.79 eV (1.9 along a, 1.9 along b and 1.5 along c). The plasmon is given for light polarised along b, where the crystal conducts best. That polarisation's ε₁ first rises through zero at 0.20 eV, but with an ε₂ of 80 that is too damped to count as a plasmon. The lowest zero that is sharp, or has little loss, is the plasmon at 23.46 eV.", "Up to 8 eV, the mean ε₂ of the transitions between bands has a local peak of 31 at 2.3 eV. For light polarised along b, the ε₂ of the transitions between bands is already over 1 at 0.3 eV, the lowest energy that is looked at, so no onset is given. A clear window, in which it stays under 1 just above the plasmon, is looked for only where the plasmon lies under 5 eV.", "The absorption of a small sphere of it in water has no strong, clear peak between 0.5 and 5 eV, but rises to 42 μm² per μm³ by 5 eV. The sphere's plasmon needs ε₁ near −3.5 and a small ε₂.", "From 7.03 eV to 7.98 eV, ε₁ is negative for one polarisation and positive for another, and that is the widest of several such stretches. But to count as hyperbolic it has to be larger in size than ε₂ in both, and no such range is 0.05 eV wide. Within that stretch it comes nearest at 7.80 eV, where ε is 0.48 + 8.1i along a, 0.11 + 9.3i along b and −0.60 + 9.4i along c.", "The remaining notes are on the crystal's structure and ground state.", "Spin–orbit coupling takes the ground state's density of states at the Fermi level from 0.27 to 0.33 per eV per atom."]}, "run_times": {"this_property": ["r²SCAN single point with independent-particle optics (18 atoms, 245 k-points, 142 empty bands): 31 min on 16 vCPUs (AMD EPYC)."]}}